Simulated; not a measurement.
{"step": "CH2CH(C)C(CCH)CHC* → CH2CHC(CCH)CHC* + C*", "face": "Ru(10-15)", "about": "Part of a network of reactions for the thermal atomic layer deposition of Ru on itself. The slab was cut from the crystal at rev-vdW-DF2's lattice (a = 2.711, c = 4.276 Å), and is 7.2 Å thick, with its lowest 50% of atoms held. It has narrow (0001) terraces, between steps of both close-packed sorts. In rev-vdW-DF2's tests of this slab with Cl, CO and an adatom, a finer k-mesh than the energies' moved an energy of adsorption by up to 0.01 eV (0.6%), a wider cell (where the site was the same) by 0.01 eV (0.6%), and more held layers by 0.13 eV (7.0%), where the percentages are of those energies' mean size.", "method": "Plane-wave PAW DFT in our DFT code. rev-vdW-DF2 made the structures and vibrations, from starts that learned potentials proposed, and r²SCAN+rVV10, optB88-vdW and RPBE are single points on those structures. optB88-vdW is close kin to rev-vdW-DF2, so their agreement shows little, and RPBE has no dispersion, so it binds large fragments too weakly. A star marks what is adsorbed. Each fragment is alone in its cell on a clean face, where a film that grows is crowded and rough. Energies are electronic, with no zero-point energy unless they say so. The slab is Ru80, with its lowest 40 atoms held, in a cell of 1.35 nm² by 22.5 Å, with a dipole correction. Its k-mesh is 2×2 shifted for structures and 3×3 for energies, which are extrapolated from a Gaussian smearing of 0.2 eV. Each energy had a search for lower electronic states. rev-vdW-DF2's also tested for a magnet, and the other methods have spin only where it found one. Wavenumbers are with the slab held still, so by the reduced mass the stretch of a bond to one of its atoms is too low, by up to about half where that atom is much the lighter. Reactants and products are each at their lowest found, and apart, from runs that aren't among those timed here. Atoms count as bonded within 1.22 times the sum of their covalent radii plus 0.1 Å, and hollows of different stacking aren't told apart.", "search": "The learned potential PET-MAD began 18 scans and 40 guesses with the bonds half made, and refined the lowest, which it also tried at 24 other places. Another learned potential climbed from 32 copies of the lowest tops. DFT tried 3 of the lowest paths, and a lower one may exist. Moves between sites and conformers are taken to be faster than the step. One calculator jumped between all these structures, which is the likely cause of any warning on its trajectory's energy.", "known_errors": ["Against 15 barriers of small molecules on Ru, Rh, Ir and NiAl, derived from measurements (three are those of functionals that match molecular beams, one of them RPBE), the mean absolute error was 0.41 eV (46% of the mean size) in rev-vdW-DF2, 0.50 (55%) in r²SCAN+rVV10, 0.35 (39%) in optB88-vdW and 0.16 (18%) in RPBE. On average rev-vdW-DF2 put the 7 from the gas 0.56 eV (77%) too low, the 5 splittings on the surface 0.29 eV (31%) too low and the 3 recombinations 0.28 eV (22%) too high. In rev-vdW-DF2, 29 differences between them of over 0.2 eV (0.87 on average) were 58% off, and 86% had the right sign. So rev-vdW-DF2 missed our pass mark (0.2 eV and 25%, with differences under 50% off and 85% right in sign). RPBE met it. Trends between faces are barely tested. No measured case had a halogen, a precursor or a large ligand, or was on Mo or a silicide.", "A random 162 steps were searched again on PET-MAD alone, about three times as hard and from another seed. In rev-vdW-DF2 its top was over 0.1 eV lower (about 14% of a typical barrier) in 24, and that much higher in 11. Only 10 of the lower ones were converged saddles that lead to the products, and those were at most 0.5 eV lower.", "As a test of the program alone, VASP made r²SCAN+rVV10 single points on the same structures for 1099 steps of smaller fragments without spin. Its barriers differed from our DFT code's by a mean 0.004 eV (0.6% of their mean size), and by at most 0.03."], "outcome": "The top is a saddle that was converged on DFT's forces, with a negative curvature along its mode. DFT relaxations from its two sides gave the structures before and after it. Those could stop at 0.05 eV/Å, so either may be a shelf and no true minimum.", "top_above_the_reactants_eV": {"rev-vdW-DF2": 0.55, "r²SCAN+rVV10": 0.65, "optB88-vdW": 0.47, "RPBE": 0.25, "range": "0.40 eV, 83% of their mean size (0.18 eV without RPBE)"}, "reaction_energy_eV": {"rev-vdW-DF2": -1.02, "r²SCAN+rVV10": -1.1, "optB88-vdW": -0.98, "RPBE": -1.13, "range": "0.15 eV, 14% of their mean size (0.12 eV without RPBE)", "signs": "agree"}, "rates": {"about": "By transition-state theory, at kT/h over the highest in free energy of the top and the two sides, with no tunnelling, diffusion or count of equivalent paths. Where two fragments meet, a constant is per site, and is to be multiplied by both coverages. The adsorbate's atoms vibrate harmonically on a rigid slab, with imaginary modes and those under 50 cm⁻¹ raised to that, which understates the entropy of what is loosely bound.", "°C": [200, 300, 400], "forward": {"rev-vdW-DF2_zero_point_change_to_the_top_eV": -0.05, "rev-vdW-DF2_prefactor_over_the_top_at_300_°C_per_s": "1.8e+13", "log10_rate_constant_per_s": {"rev-vdW-DF2": [7.8, 8.9, 9.6], "r²SCAN+rVV10": [6.7, 7.9, 8.8], "optB88-vdW": [8.7, 9.5, 10.2], "RPBE": [11.0, 11.4, 11.8], "range": [4.3, 3.5, 3.0], "range_without_RPBE": [2.0, 1.6, 1.4]}}, "backward": {"rev-vdW-DF2_zero_point_change_to_the_top_eV": -0.01, "rev-vdW-DF2_prefactor_over_the_top_at_300_°C_per_s": "6.1e+12", "log10_rate_constant_per_s": {"rev-vdW-DF2": [-3.9, -0.9, 1.1], "r²SCAN+rVV10": [-5.8, -2.6, -0.3], "optB88-vdW": [-2.6, 0.1, 2.0], "RPBE": [-1.9, 0.6, 2.5], "range": [3.9, 3.2, 2.8], "range_without_RPBE": [3.2, 2.7, 2.3]}}}, "in_rev-vdW-DF2": {"apart": {"CH2CH(C)C(CCH)CHC*": "C to 3 Ru (×3); C to 1 Ru (×2); C to 2 Ru (×2); H to 1 Ru", "C*": "C to 5 Ru", "CH2CHC(CCH)CHC*": "C to 3 Ru (×3); C to 1 Ru (×3); C to 2 Ru"}, "along_the_path": {"before": {"eV_against_the_top_on_the_structures_mesh": -0.25, "parting_C8–C10_Å": 1.57, "bonded": "C to 3 Ru; C to 1 Ru; C to 2 Ru (×3); C to 4 Ru"}, "top": {"eV_against_the_top_on_the_structures_mesh": 0.0, "parting_C8–C10_Å": 2.0, "bonded": "C to 3 Ru; C to 1 Ru; C to 2 Ru (×3); C to 4 Ru"}, "after": {"eV_against_the_top_on_the_structures_mesh": -0.21, "parting_C8–C10_Å": 2.56, "bonded": "C to 3 Ru; C to 1 Ru; C to 2 Ru (×3); C to 4 Ru"}}, "at_the_top": {"bonds_to_the_slab_Å": {"C1–Ru(s)": [1.96, 2.03, 2.08], "C2–Ru(s)": [2.35], "C5–Ru(s)": [2.08, 2.13], "C6–Ru(s)": [2.02, 2.29], "C10–Ru(s)": [1.96, 1.99, 2.05, 2.11], "C11–Ru(s)": [2.27, 2.38]}, "own_bonds_Å": {"C1–C2": 1.45, "C2–C4": 1.42, "C4–C5": 1.47, "C5–C6": 1.38, "C4–C8": 1.46, "C8–C11": 1.47}, "bader_charge_e": -1.69, "bader_charges_e": {"C1": -0.49, "C2": -0.08, "C4": 0.02, "C5": -0.27, "C6": -0.27, "C8": -0.0, "C10": -0.6, "C11": -0.24}, "work_function_eV": {"clean": 4.87, "with_it": 4.53}, "d_band_centre_of_the_bonded_atoms_when_clean_eV": -1.45, "largest_move_of_a_slab_atom_Å": 0.19, "wavenumbers_cm-1": "329i 158 206 240 252 271 334 354 375 394 441 493 502 520 543 579 652 671 686 722 774 790 875 979 991 999 1059 1114 1131 1239 1319 1346 1353 1416 2595 3014 3020 3042 3053", "structure_Å": "C1 0.00 0.00 0.86; C2 1.31 -0.10 1.46; H3 1.85 0.76 1.86; C4 1.77 -1.44 1.63; C5 0.78 -2.41 1.15; C6 -0.25 -3.24 1.55; H7 -0.63 -3.36 2.57; C8 3.13 -1.90 1.83; H9 3.22 -2.85 2.35; C10 3.23 -2.55 -0.06; C11 4.32 -1.03 1.86; H12 4.07 0.08 1.95; H13 5.07 -1.27 2.63; Ru(s) 1.13 0.02 -0.88; Ru(s) -1.26 1.18 -0.08; Ru(s) -0.86 -1.64 0.03; Ru(s) 1.39 -2.76 -0.81; Ru(s) -0.68 -4.32 -0.10; Ru(s) 3.74 -3.85 -1.55; Ru(s) 3.45 -1.13 -1.61; Ru(s) 5.15 -2.29 0.18; Ru(s) 4.84 0.44 0.06"}}, "run_times": ["a search for a fragment's poses with the learned potential PET-MAD (93 atoms): 816 s on 16 vCPUs (AMD EPYC).", "a search for a step's saddles with the learned potential PET-MAD (93 atoms): 1,211 s on 16 vCPUs (Intel Xeon).", "rev-vdW-DF2 search for a saddle and its ends in our DFT code, with the learned potential PET-MAD choosing the steps (93 atoms): 1,030 s on 16 vCPUs (Intel Xeon).", "rev-vdW-DF2 relaxation of a slab in our DFT code (80 atoms): 45 s on 16 vCPUs (AMD EPYC).", "rev-vdW-DF2 single point on a slab in our DFT code, with a search for lower electronic states, 3 runs (80 to 93 atoms): 29 to 1,498 s each on 16 vCPUs (AMD EPYC, Intel Xeon).", "r²SCAN+rVV10 single point on a slab in our DFT code, with a search for lower electronic states, 2 runs (80 to 93 atoms): 156 to 791 s each on 16 vCPUs (AMD EPYC, Intel Xeon).", "optB88-vdW single point on a slab in our DFT code, with a search for lower electronic states, 2 runs (80 to 93 atoms): 54 to 139 s each on 16 vCPUs (AMD EPYC, Intel Xeon).", "RPBE single point on a slab in our DFT code, with a search for lower electronic states, 2 runs (80 to 93 atoms): 37 to 56 s each on 16 vCPUs (AMD EPYC).", "searches for saddles and their ends with a learned potential, and not DFT (93 atoms): 25 s on one shared H100.", "rev-vdW-DF2 force constants of an adsorbate by finite differences in our DFT code, 3 runs (93 atoms): 456 to 1,875 s each on 16 vCPUs (AMD EPYC, Intel Xeon)."]}